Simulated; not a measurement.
{"formula": "CsHgTaCl6", "space_group": "P312", "property": "spin–orbit splittings at the band edges", "method": {"name": "r²SCAN with spin–orbit coupling", "program": "dft", "known_error": "In our tests on 11 semiconductors with no atom heavier than tellurium, r²SCAN's split-off energies were typically 5% under the measured ones (in Carrier and Wei, arXiv:cond-mat/0403409), while its gaps are usually too narrow, and its spin splittings have had only one test against measurement (Sakano et al., arXiv:1205.3005)."}, "notes": ["The bands, and so the gap, were made self-consistent with spin–orbit coupling, with no atom moved.", "Coordinates of k are in the reciprocal axes of the conventional cell.", "The remaining notes are on the crystal's structure and ground state.", "The gap of a halide in r²SCAN+rVV10 is typically 25 to 35% too narrow, by our tests.", "With spin–orbit coupling a gap in r²SCAN+rVV10 is usually too narrow, so it needn't be nearer the real one than the gap without."], "values": {"r²SCAN_gap_without_the_coupling_eV": 1.8, "r²SCAN_gap_with_the_coupling_eV": 1.69, "valence_top_at": "near k = (0.33, 0.33, 0.42)", "conduction_bottom_at": "near k = (0, 0, 0.46)", "valence_spin_splitting_meV": 5, "conduction_spin_splitting_meV": 15, "conduction_spin_splitting_coefficient_α_eV_Å": 0.17}, "structure": {"cell": {"a": 7.971, "c": 5.911}, "sites": [["Cs", "1a", 0, 0, 0], ["Hg", "1d", "1/3", "2/3", 0.5], ["Ta", "1f", "2/3", "1/3", 0.5], ["Cl", "6l", 0.4236, 0.0919, 0.7293]], "relaxed_in": "r²SCAN+rVV10", "starting_structure": "a calculated one from the Alexandria database"}, "ground_state": {"method": "r²SCAN+rVV10", "program": "dft", "energy_above_hull_meV_per_atom": 135, "magnetic_order": "none"}, "notes_on_the_results": {"notes": ["Without the coupling, neither edge is a threefold level that lies clear of the other bands, so no split-off energy is given.", "Spins at the valence edge: the band's two branches lie 5.0 meV apart. The edge is a valley away from the k-points at which time reversal makes them meet, so it has no linear coefficient. Of such points the band comes nearest to the edge at L, 15 meV lower, near which its branches part by 2αk, with α of 0.06 eV Å along [2 1 0], under 0.05 along [0 3 −2], and next to nothing at right angles to both.", "Spins at the conduction edge: the band's two branches lie 15 meV apart. The edge lies 0.044 Å⁻¹ from A, where time reversal makes them meet, and 4.4 meV lower than the band there. Near A they part by 2αk, with a linear coefficient α of 0.17 eV Å along [0 0 1] and next to nothing across it. The spins keep mostly to one axis, along [0 0 1]. Their component along it makes up 100% of their squared length, with each direction of k weighted by its splitting squared. Rashba's pattern makes up 0% of the spins' squared length, with the same weights."]}, "run_times": {"this_property": ["r²SCAN single point, 2 runs (9 atoms): 9 s (36 k-points) and 23 s (175 k-points) on 4 vCPUs (Intel Xeon).", "r²SCAN single point with band energies, 3 runs (9 atoms, 36 k-points): from 12 s (bands at 7 k-points) to 21 s (bands at 39 k-points) on 4 vCPUs (Intel Xeon), summing to 54 s.", "r²SCAN+SOC single point with band energies (9 atoms, 36 k-points, with a search for the band edges over many further k-points): 45 s on 16 vCPUs (Intel Xeon).", "Together these used 18 vCPU-minutes."]}}